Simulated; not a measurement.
{"formula": "FeCuSb6", "space_group": "C2/m", "property": "Bader charges", "method": {"name": "r²SCAN, with Bader's analysis of the density", "program": "our DFT code", "known_error": "In our tests on over 100 crystals, our DFT code's and VASP's mean charges of an element differed by 0.01 e in the median, and by about 0.3 e at most, in perchlorates, where our DFT code's match a calculation with all the electrons."}, "notes": ["A Bader charge is not an oxidation state: in a salt it's usually smaller, and in an alloy it also counts how the atoms share the space.", "Our own script averages the atoms' charges, and gives any maximum of the density on a bond between two like atoms of a non-metal or metalloid to those atoms.", "Electrons between the atoms, as in an electride, count as an atom's unless the density has a maximum there.", "The values leave out spin–orbit coupling.", "The remaining notes are on the crystal's structure and ground state.", "r²SCAN puts the magnetic metals Cr, Fe and Co too low in energy beside many of their compounds, so one that has been made can seem unstable, most of all where that element is among its competing phases.", "r²SCAN can give a metal moments that are too large, or that the real one lacks, and can choose the wrong order."], "caution": "The crystal's structure or ground state is in some doubt; see the notes after the results.", "structure": {"cell": {"a": 13.024, "b": 9.187, "c": 9.226, "beta": 134.62}, "sites": [["Fe", "4e", 0.25, 0.25, 0], ["Cu", "4f", 0.25, 0.25, 0.5], ["Sb", "4i", 0.1519, 0, 0.3082], ["Sb", "4i", 0.1721, 0, 0.0146], ["Sb", "8j", 0.0088, 0.3423, 0.8476], ["Sb", "8j", 0.1562, 0.1622, 0.6652]], "relaxed_in": "r²SCAN", "starting_structure": "a calculated one from the Alexandria database"}, "values": {"mean_charges_e": {"Fe": -0.08, "Cu": -0.1, "Sb": 0.03}, "mean_basin_volumes_Å3": {"Fe": 13.5, "Cu": 14.9, "Sb": 27.8}}, "ground_state": {"method": "r²SCAN", "program": "our DFT code", "energy_above_hull_meV_per_atom": 64, "magnetic_order": "ferromagnetic", "kind_of_order_is_decided_in_this_method": false}, "notes_on_the_results": {"notes": ["The remaining notes are on the crystal's structure and ground state.", "The magnetic order is undecided, since the lowest states are too close to rank with confidence."]}, "run_times": {"this_property": ["Our DFT code, r²SCAN single point with Bader charges (16 atoms, 252 k-points, spin-polarised): 1.9 min on 16 vCPUs (AMD EPYC)."]}}